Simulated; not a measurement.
{"formula": "K2AmP4O12", "space_group": "I-4", "property": "relaxed structure and formation energy", "method": {"name": "r²SCAN", "program": "dft", "known_error": "On compounds of Pa to Cm in our tests, with or without rVV10, it missed over 50 measured formation enthalpies by 0.07 to 0.08 eV per atom and 147 volumes by 2.2% on average."}, "notes": ["DFT took every step of the relaxation. No distortion of lower symmetry was looked for, except any that an order of spins or orbitals brings, so the crystal may be unstable against one.", "The values with spin–orbit coupling rest on a further run, with no atom moved and the spins started along c. All the others leave it out. With Pa to Cm we haven't tested the coupling's effect on the formation energy against measurement, and it can differ much between functionals and between programs.", "The hull is built from a list of measured and predicted phases of these elements, in the same method. Most of those were relaxed by a learned potential and then loosely by DFT, which in a few left the potential's cell as it was.", "In our tests the cohesive energies of Th to Cm missed by up to 1 eV per atom.", "The density takes Am's mass number as 243.", "A label such as O1 counts that element's sites, in the structure's order.", "Our list of phases has no other structure of this formula, so none was compared.", "Nearly all the compounds of Am from which the hull is built are copies of like elements' compounds, so a missing competing phase is likelier than usual.", "A partly filled 5f shell has several states in r²SCAN, and a calculation can end in one that is up to 0.1 eV per atom above the lowest, with another gap and another ranking of the magnetic orders. In our tests against measurement, r²SCAN bound trivalent americium too weakly, by about 0.8 eV for each Am atom, and tetravalent by 0.4. So it can make americium divalent where it really isn't.", "The moments on americium are the spins alone, without the orbital moment. In trivalent americium, the usual kind, the orbital moment cancels the spin, so americium may really have no moment.", "Americium has no stable isotope, so this crystal is radioactive.", "Its two gaps alone don't show whether spin–orbit coupling has inverted the bands.", "With spin–orbit coupling a gap in r²SCAN is usually too narrow, unless the bands are inverted, so it needn't be nearer the real one than the gap without.", "r²SCAN can choose the wrong magnetic order, or give one to a crystal that really has none."], "caution": "Some of these results are doubtful; see the notes after them.", "structure": {"cell": {"a": 7.423, "c": 10.235}, "sites": [["K", "4e", 0, 0, 0.1734], ["Am", "2c", 0, 0.5, 0.25], ["P", "8g", 0.1574, 0.221, 0.5344], ["O", "8g", 0.0554, 0.8036, 0.5638], ["O", "8g", 0.1108, 0.6927, 0.0396], ["O", "8g", 0.1905, 0.7547, 0.3364]], "relaxed_in": "r²SCAN", "before_relaxation": {"source": "a guess, made by putting other elements into another crystal's structure, with its cell estimated from like compounds, by learned potentials and a fit to DFT's volumes", "space_group": "I-4", "cell": {"a": 7.528, "c": 10.196}, "sites": [["K", "4e", 0, 0, 0.1748], ["Am", "2c", 0, 0.5, 0.25], ["P", "8g", 0.1596, 0.2194, 0.5327], ["O", "8g", 0.0521, 0.8043, 0.5662], ["O", "8g", 0.113, 0.6918, 0.0445], ["O", "8g", 0.1899, 0.7477, 0.3372]]}}, "values": {"formation_energy_eV_per_atom": -2.53, "energy_above_hull_meV_per_atom": 42, "cohesive_energy_eV_per_atom": 5.25, "band_gap_eV": 0.68, "gap_is_direct": true, "least_direct_gap_eV": 0.68, "density_g_per_cm3": 3.75, "volume_Å3_per_atom": 14.84, "magnetic_order": "ferromagnetic", "kind_of_order_is_decided_in_this_method": false, "net_moment_μB_per_formula_unit": 7.0, "formation_energy_with_spin_orbit_eV_per_atom": -2.518, "band_gap_with_spin_orbit_eV": 0.13, "dimensions_of_bonding": 3, "is_polar": false, "nearest_neighbours_Å": {"P–O": 1.48, "Am–O": 2.52, "K–O": 2.78}, "neighbours": {"K": "10 O at 2.78 to 3.26 Å", "Am": "8 O (4 at 2.52 and 4 at 2.71 Å) [AmO₈ triangular dodecahedron]", "P": "4 O at 1.48 to 1.62 Å", "O1": "2 P at 1.61 and 1.62 Å (130° apart) and 1 K at 3.09 Å", "O2": "1 P at 1.48 Å, 1 Am at 2.71 Å and 2 K at 2.78 and 3.26 Å", "O3": "1 P at 1.49 Å, 1 Am at 2.52 Å and 2 K at 2.85 and 2.98 Å"}, "shortest_distances_of_other_pairs_Å": {"K–K": 3.55, "K–P": 3.57, "K–Am": 3.79}, "lowest_mixture_of_other_formulas": [{"formula": "KPO3", "space_group": "P2_1/c", "share_of_atoms": 0.421, "formation_energy_eV_per_atom": -2.45, "structure_is_from": "the Materials Project"}, {"formula": "KAmP4O12", "space_group": "C2/c", "share_of_atoms": 0.379, "formation_energy_eV_per_atom": -2.567, "structure_is_by_analogy": true}, {"formula": "AmPO4", "space_group": "P2_1/c", "share_of_atoms": 0.19, "formation_energy_eV_per_atom": -2.998, "structure_is_by_analogy": true}, {"formula": "P", "share_of_atoms": 0.011}], "energy_above_that_mixture_meV_per_atom": 42}, "notes_on_the_results": {"notes": ["Through its 8 O, Am shares corners with 8 P. Through its 4 O, P shares corners with 2 Am and 2 P (P–O–P 130°). That count leaves out K.", "The formation energy is relative to bcc K, distorted double hcp Am (antiferromagnetic in r²SCAN, unlike the real metal), black P (measured enthalpies usually start from red P or else from white P, which lies higher) and O₂ molecules.", "The relaxed crystal is itself among the listed phases, one built by analogy with a form of K₂SrP₄O₁₂.", "The magnetic order is undecided, since the lowest states are too close to rank with confidence. The spins lie 7.3 Å or more apart and hardly couple, so they would be paramagnetic at all but the lowest temperatures.", "The gap depends on the order: in r²SCAN and on the same k-points, another state, with opposed spins and no net moment, has a gap that is 0.05 eV wider.", "The band gap is direct, at Γ. Both edges of the gap belong to the majority spin. r²SCAN puts the filled 5f levels of americium too high and the empty ones too low, so the real gap may be much wider than r²SCAN's, as it was by 1.5 to 2 eV in our tests of three dioxides."]}, "run_times": {"relaxation_and_ground_state": ["r²SCAN single point, 2 runs (19 atoms, spin-polarised): 45 s (4×4×4 k-mesh, light settings) and 47 s (3×3×3 k-mesh) on 4 vCPUs (Intel Xeon).", "r²SCAN single point, 6 runs (spin-polarised): from 12 s (38 atoms, 32 k-points, light settings) to 2.1 min (38 atoms, 64 k-points) on 16 vCPUs, summing to 4.5 min.", "r²SCAN relaxation (19 atoms, 4×4×4 k-mesh, spin-polarised, 8 steps): 77 s on 16 vCPUs (Intel Xeon).", "r²SCAN single point with band energies, 3 runs (19 atoms, spin-polarised): from 21 s (4×4×4 k-mesh, bands at 14 k-points) to 72 s (128 k-points, bands at 73 k-points) on 16 vCPUs, summing to 2.1 min.", "r²SCAN+SOC single point with band energies, 2 runs (19 atoms, 4×4×4 k-mesh): 2.0 min (bands at 14 k-points) and 2.8 min (with a search for the band edges over many further k-points) on 16 vCPUs.", "Together these used 3.5 vCPU-hours."]}}